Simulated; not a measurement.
{"formula": "FeCo3Zn2", "space_group": "Cmmm", "property": "plasma frequency and Fermi velocity", "method": {"name": "r²SCAN", "program": "The DFT code and BoltzTraP2 26.3.1", "known_error": "In our tests on 28 metals, its plasma frequencies missed the measured ones by 13% in the median and were mostly too high, most of all in the magnets Fe and FeSn, at 1.7 and 2.6 times the measured."}, "notes": ["BoltzTraP2 interpolated the bands from 2316 irreducible k-points. The sums over the Fermi surface are at 300 K, without spin–orbit coupling. The plasma frequency is Drude's, unscreened. All electrons are taken to have one mean free path λ, which isn't calculated. Correlations that make electrons heavier are left out.", "These are the figures of the magnetic order that is given, and can change much with that order.", "The remaining notes are on the crystal's structure and ground state.", "r²SCAN puts the magnetic metals Cr, Fe and Co too low in energy beside many of their compounds, so one that has been made can seem unstable, most of all where that element is among its competing phases.", "r²SCAN can give a metal moments that are too large, or that the real one lacks, and can choose the wrong order."], "caution": "The crystal's structure or ground state is in some doubt; see the notes after the results.", "structure": {"cell": {"a": 4.086, "b": 12.222, "c": 5.593}, "sites": [["Fe", "4i", 0, 0.1661, 0], ["Co", "4k", 0, 0, 0.242], ["Co", "8n", 0, 0.3317, 0.2394], ["Zn", "2b", 0.5, 0, 0], ["Zn", "2c", 0.5, 0, 0.5], ["Zn", "4j", 0, 0.1666, 0.5]], "relaxed_in": "r²SCAN", "starting_structure": "a calculated one from the Alexandria database"}, "values": {"plasma_frequency_eV": 2.79, "rms_fermi_velocity_1e5_m_per_s": 2.3, "resistivity_times_mean_free_path_1e-16_ohm_m2": 17.5, "lowest_plasma_frequency_eV": 1.87, "highest_plasma_frequency_eV": 3.55, "resistivity_times_mean_free_path_along_best_axis_1e-16_ohm_m2": 11.8, "resistivity_times_mean_free_path_along_worst_axis_1e-16_ohm_m2": 29.8}, "ground_state": {"method": "r²SCAN", "program": "dft", "energy_above_hull_meV_per_atom": 111, "magnetic_order": "antiferromagnetic", "kind_of_order_is_decided_in_this_method": false}, "notes_on_the_results": {"notes": ["The plasma frequency is 3.55 eV along a, 2.71 along b and 1.87 along c, with a root mean square of 2.79. On their own k-mesh, these sums have 0.66 states per eV and atom at the Fermi level.", "The resistivity times λ is 11.8 × 10⁻¹⁶ Ω m² along a, 18.8 along b and 29.8 along c, with a harmonic mean of 17.5.", "The remaining notes are on the crystal's structure and ground state.", "The magnetic order is undecided, since the lowest states are too close to rank with confidence."]}, "run_times": {"this_property": ["r²SCAN single point with band energies, 25 runs (24 atoms, 288 k-points, spin-polarised): from 42 s (bands at 66 k-points) to 1.9 min (bands at 160 k-points) on 16 vCPUs, summing to 37 min.", "BoltzTraP2, band interpolation and Boltzmann transport, 5 runs (24 atoms, 32 bands): from 5 s (66 irreducible k-points) to 47 s (2,316 irreducible k-points) on 4 vCPUs (AMD EPYC), summing to 77 s.", "Together these used 9.9 vCPU-hours."]}}